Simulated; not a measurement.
{"property": "XPS core-level shifts at a defect", "host": "monoclinic HfO₂", "formula": "HfO2", "space_group": "P2_1/c", "defect": "C on a site of O next to C on a site of O", "symbol": "C_O–C_O(+2)", "charge": 2, "series": ["Core-level shifts of C in monoclinic HfO₂", "Core-level shifts of the host's atoms around a guest on a site of O next to C on a site of O in monoclinic HfO₂"], "method": "Every value is calculated by DFT, and not measured, in the plane-wave PAW program VASP 6.6.1. The cell has 144 sites, on a lattice from r²SCAN in our DFT code, with one mean-value k-point, a cutoff of 410 eV and the PAW files C, Hf_sv_GW and O. The start is the lowest state of this charge in an earlier search of many sites, shapes and spins, in r²SCAN and HSE06. Its relaxation is in the meta-GGA r²SCAN, as a closed shell. That state's bonds, charges and core levels are used to choose at most three atoms, within 5.5 Å of the defect. On that structure, r²SCAN, the screened hybrid HSE06 and the GGA PBEsol give each one's binding energy as the difference of two total energies (ΔSCF), without and with a whole core hole. Its electron leaves the cell, the valence electrons relax, and the atoms and the other core electrons are held. The hole has no spin, and there is no spin–orbit coupling. Such an energy holds a constant of the PAW file, so only its shift is given, from a reference in the same supercell. Our own code aligns each cell with the perfect one by its far atoms' core levels, and takes out the potential of a charged defect's images, as Kumagai and Oba's point charges (Phys. Rev. B 89, 195205) in the crystal's calculated static permittivity. Bader charges are from critic2, with the smooth valence density summed in the whole density's basins, so they can differ from all-electron ones. The warm-ups start from neutral atoms' density, which in a charged cell draws a harmless warning from VASP's mixer (BRMIX).", "definitions": "A positive shift is to a higher binding energy. It's that between two peaks of one sample, with one Fermi level, in the limit of few defects. A defect that moves the Fermi level also moves all the peaks together, which isn't counted. A charged defect's own potential is counted, with no screening by free carriers or by a nearby defect of the other sign. The initial-state part is from the Kohn–Sham core level in the ground state, and the screening part is the rest, which is negative where the electrons screen the hole better than at the reference. The final state is the one that an SCF with a closed shell reached, and there are no satellites, widths or intensities. Few atoms lie beside a dilute defect, so a shift doesn't show that its peak could be seen. A small v is a vacancy.", "lab_check": "This method missed its lab check, whose mark was a mean miss of 25%. On 36 shifts of a host's atom with one or two known bonds changed, r²SCAN's mean miss was 0.63 eV, or 56% of the measured shifts' mean size (59% in HSE06 and 52% in PBEsol). Of the 34 that were measured at 0.3 eV or more, it gave 33 the right sign and 1 almost no shift, but it gave the smaller shift of Si–H in silicon the wrong sign. All are lines of O, C, Si, Ge or As, so no metal's line was checked, and none was measured at a lone defect in a bulk crystal. They are of the same bond at a surface, at an interface or in a film, where its strain, screening and charge differ. Our shift was too large in 13 of the 14 where our defect was charged (mostly O–H), and too small in 15 of the 22 where it was neutral. On 6 shifts between two forms of a guest, mostly in heavily doped or implanted samples, r²SCAN's mean miss was 2.55 eV (89%), with every sign right. Most of that miss is from two shifts in SiO₂ between forms of opposite charge, which it made about 2.5 times too large.", "known_error": "In our tests in r²SCAN, a cell about twice as large moved 35 shifts at 16 charged defects by a mean 0.02 eV (1.5% of their mean size) and at most 0.08, and 12 shifts at 6 neutral ones by a mean 0.04 eV (6%) and at most 0.15, at a deep defect in silicon. A cutoff of 600 eV with harder PAW files for the light elements moved 20 shifts by a mean 0.01 eV (0.7%). Like atoms' core levels in the perfect cells differ by up to 0.04 eV, and mostly by under 0.01, so a shift of under 0.1 eV means little. Searching 61 defects again, with three times the random moves, found a lower state at 7 of their 183 stable charges (4%).", "notes": ["A list of an atom's neighbours stops at twelve or fourteen, and may skip mere contacts, so more atoms can lie within its range of lengths.", "In our tests on a few gas molecules, this PAW file for Hf, with its frozen core, made Hf 4f shifts from the HfO₂ molecule's line about 0.3 eV (19%) larger than all-electron ΔSCF's in PySCF."], "lines": [{"line": "C 1s", "atom": "C1", "which": "the defect's own C", "neighbours_in_r²SCAN": "1 C at 1.25 Å and 3 Hf at 2.34 to 2.76 Å", "against": "the line of C_i(+4) in the same crystal", "shift_eV": {"r²SCAN": -7.77, "HSE06": -7.72, "PBEsol": -7.37}, "agreement_between_methods": "The three methods agree on the sign. They span 0.40 eV, or 5% of their mean size.", "parts_in_r²SCAN_eV": {"initial_state": -6.84, "screening": -0.93}, "alignment_and_images_included_in_r²SCAN_eV": -0.38, "reference_sites_in_r²SCAN": [{"neighbours": "4 O at 1.39 to 1.43 Å and 4 Hf at 2.61 to 2.81 Å", "Bader_charge_e": 2.1}]}, {"line": "C 1s", "atom": "C2", "which": "the defect's own C", "neighbours_in_r²SCAN": "1 C at 1.25 Å and 3 Hf at 2.35 to 2.69 Å", "against": "the line of C_i(+4) in the same crystal", "shift_eV": {"r²SCAN": -7.95, "HSE06": -7.91, "PBEsol": -7.55}, "agreement_between_methods": "The three methods agree on the sign. They span 0.40 eV, or 5% of their mean size.", "parts_in_r²SCAN_eV": {"initial_state": -7.06, "screening": -0.89}, "alignment_and_images_included_in_r²SCAN_eV": -0.38, "reference_sites_in_r²SCAN": [{"neighbours": "4 O at 1.39 to 1.43 Å and 4 Hf at 2.61 to 2.81 Å", "Bader_charge_e": 2.1}]}, {"line": "Hf 4f", "atom": "Hf3", "which": "the Hf whose bonds the defect changes most, or one of several such, which is on or near a site of its own, 2.3 Å from the nearest part of the defect", "neighbours_in_r²SCAN": "5 O at 2.03 to 2.12 Å and 2 C at 2.34 to 2.35 Å", "against": "the line of Hf in the perfect crystal", "shift_eV": {"r²SCAN": 0.53, "HSE06": 0.56, "PBEsol": 0.5}, "agreement_between_methods": "The three methods agree on the sign. They span 0.06 eV, or 11% of their mean size.", "parts_in_r²SCAN_eV": {"initial_state": 0.62, "screening": -0.09}, "alignment_and_images_included_in_r²SCAN_eV": 0.38, "reference_sites_in_r²SCAN": [{"neighbours": "7 O at 2.04 to 2.25 Å", "Bader_charge_e": 2.65}]}], "structure_in_r²SCAN": {"shape": "One C lies 0.99 Å from a 3-fold site of O, with 1 C at 1.25 Å, 4 Hf at 2.34 to 3.00 Å and 6 O at 2.56 to 2.97 Å. One C lies 0.90 Å from a 3-fold site of O, with 1 C at 1.25 Å, 4 Hf at 2.35 to 2.99 Å and 7 O at 2.60 to 2.97 Å. Those two atoms are 1.25 Å apart. The site of O that holds C is of kind 2 of 2, which has 3 Hf at 2.04 to 2.14 Å in the perfect crystal. The site of O that holds C is of kind 2 of 2, which has 3 Hf at 2.04 to 2.14 Å in the perfect crystal.", "largest_force_eV_per_Å": 0.03, "triplet_above_the_closed_shell_at_this_structure_and_k_point_eV": 3.05, "nearest_and_most_shifted_atoms": {"columns": "atom, x, y and z (Å from the defect's middle), and initial-state shift (eV; C 1s, Hf 4f and O 1s) from its own site in the perfect crystal, or for one of the defect's own atoms from its reference", "rows": ["C1 -0.101 0.591 -0.176 -6.84", "C2 0.101 -0.591 0.176 -7.06", "Hf3 -2.152 -0.149 0.672 +0.62", "Hf4 1.144 -2.737 0.067 +0.50", "Hf5 1.232 2.559 0.156 +0.47", "O6 2.261 0.999 -1.074 +0.26", "O7 0.423 -2.152 -1.881 +0.28", "O8 -0.186 0.608 -2.778 +0.42", "O9 1.806 1.099 1.610 +0.39", "Hf10 0.682 -0.421 2.796 +0.74", "O11 2.068 -1.617 1.741 +0.63", "O12 -1.112 0.554 2.382 +0.73", "Hf13 -1.385 2.107 -2.097 +0.66", "O14 -2.833 0.984 -0.981 +0.88", "O15 2.684 -1.542 -0.843 +0.35", "O16 -2.516 -1.573 -0.815 +0.51", "O17 -2.924 -1.638 1.810 +0.81", "O18 -3.487 1.076 1.599 +0.66"]}, "references": {"C_i(+4)": "One C lies between the sites, with 4 O at 1.39 to 1.43 Å and 4 Hf at 2.61 to 2.81 Å. Of the host's other atoms, these have drawn apart: Hf–O from 2.14 to 2.90 Å, O–Hf from 2.16 to 2.97 Å and Hf–O from 2.14 to 2.81 Å."}, "primitive_cell_Å": ["5.1136 0.0000 -0.0068", "0.0000 5.1816 0.0000", "-0.8647 0.0000 5.2237"], "supercell_matrix": [[-1, 2, -1], [1, 2, 1], [2, -1, -1]], "nearest_image_Å": 12.4}, "run_times": ["r²SCAN relaxation in VASP, with core levels and a triplet's single point, 2 runs (144 to 145 atoms): 564 to 687 s each on 16 vCPUs (AMD EPYC, Intel Xeon).", "r²SCAN relaxation of the perfect cell in VASP, with core levels and Bader charges (144 atoms): 341 s on 16 vCPUs (AMD EPYC).", "r²SCAN single point in VASP, and its Bader charges in critic2, 3 runs (144 to 145 atoms): 209 to 274 s each on 16 vCPUs (AMD EPYC).", "r²SCAN single points without a core hole and with each, in VASP, from a semilocal warm-up, 4 runs (144 to 145 atoms): 415 to 958 s each on 16 vCPUs (AMD EPYC).", "HSE06 single point without a core hole, in VASP, from a semilocal warm-up, 3 runs (144 to 145 atoms): 1,096 to 2,085 s each on 16 vCPUs (AMD EPYC, Intel Xeon).", "HSE06 single point with a core hole, in VASP, from a semilocal warm-up, 7 runs (144 to 145 atoms): 1,254 to 1,752 s each on 16 vCPUs (AMD EPYC, Intel Xeon).", "PBEsol single points without a core hole and with each, in VASP, from a semilocal warm-up, 4 runs (144 to 145 atoms): 272 to 549 s each on 16 vCPUs (AMD EPYC, Intel Xeon).", "PBEsol single point without a core hole, in VASP, from a semilocal warm-up (144 atoms): 222 s on 16 vCPUs (AMD EPYC)."]}